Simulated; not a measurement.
{"formula": "CuPd2F6", "space_group": "P4_2/mnm", "property": "infrared spectrum", "method": {"name": "r²SCAN, from the harmonic vibrations at Γ and the Born charges, with those charges from Berry phases, and with the electronic permittivity in HSE06", "program": "dft", "known_error": "In our tests of r²SCAN on 200 measured infrared and Raman lines of 41 crystals, half of the frequencies were within 1.6% and nine in ten within 7%, soft ones worst, but no intensity was compared with a measurement; none of those tests was on a magnet."}, "notes": ["In our tests HSE06's electronic permittivity was 5% below the measured one in MnO, and 7 to 25% below PBEsol+U's in four oxides.", "By symmetry, the optical modes are 4A1g + 2B1g + 4B2g + 6Eg, seen in Raman spectra alone; 4A2u + 8Eu, seen in infrared spectra alone; and A1u + 2A2g + 5B1u + B2u, seen in neither.", "Only a few kinds of bond are examined in naming a mode's motion, so it may also stretch others.", "The lines are at their harmonic, transverse frequencies, and a negative one is imaginary. Stability away from Γ wasn't calculated. Intensities are areas, averaged over directions and for a mole of the formula as it's written. A relative one has the largest as 100, and is null where symmetry forbids the line. Brackets give the direction of the field that is absorbed. Only the main shares of the kinetic energy are given.", "The remaining notes are on the crystal's structure and ground state.", "r²SCAN can choose the wrong magnetic order, or give one to a crystal that really has none."], "caution": "The crystal's structure or ground state is in some doubt; see the notes after the results.", "structure": {"cell": {"a": 4.846, "c": 9.968}, "sites": [["Cu", "2a", 0, 0, 0], ["Pd", "4e", 0, 0, 0.3355], ["F", "4f", 0.2801, 0.2801, 0], ["F", "8j", 0.3096, 0.3096, 0.3368]], "relaxed_in": "r²SCAN", "starting_structure": "a calculated one from the Alexandria database"}, "values": {"infrared_active_lines": 12, "strongest_line_cm-1": null, "as_calculated_for_the_unstable_structure": {"strongest_line_cm-1": 423, "its_intensity_km_per_mol": 762, "total_intensity_km_per_mol": 2154, "highest_polar_longitudinal_frequency_cm-1": 523, "lines": [{"frequency_cm-1": -64, "symmetry": "Eg", "relative_intensity": null, "raman_active": true, "kinetic_energy": "F 73%, Pd 27%", "motion": "stretches Cu–F"}, {"frequency_cm-1": 39, "symmetry": "B1g", "relative_intensity": null, "raman_active": true, "kinetic_energy": "F 100%"}, {"frequency_cm-1": 75, "symmetry": "Eu (⊥ c)", "relative_intensity": 0, "raman_active": false, "kinetic_energy": "Cu 41%, F 31%, Pd 28%"}, {"frequency_cm-1": 94, "symmetry": "Eg", "relative_intensity": null, "raman_active": true, "kinetic_energy": "Pd 72%, F 28%"}, {"frequency_cm-1": 119, "symmetry": "A1u", "relative_intensity": null, "raman_active": false, "kinetic_energy": "F 100%"}, {"frequency_cm-1": 125, "symmetry": "B1u", "relative_intensity": null, "raman_active": false, "kinetic_energy": "Pd 71%, F 16%"}, {"frequency_cm-1": 132, "symmetry": "A2g", "relative_intensity": null, "raman_active": false, "kinetic_energy": "F 100%"}, {"frequency_cm-1": 154, "symmetry": "B2g", "relative_intensity": null, "raman_active": true, "kinetic_energy": "Pd 82%, F 18%"}, {"frequency_cm-1": 160, "symmetry": "Eg", "relative_intensity": null, "raman_active": true, "kinetic_energy": "F 98%"}, {"frequency_cm-1": 161, "symmetry": "Eu (⊥ c)", "relative_intensity": 4, "raman_active": false, "kinetic_energy": "F 67%, Pd 24%"}, {"frequency_cm-1": 171, "symmetry": "B2u", "relative_intensity": null, "raman_active": false, "kinetic_energy": "F 100%"}, {"frequency_cm-1": 181, "symmetry": "Eu (⊥ c)", "relative_intensity": 0, "raman_active": false, "kinetic_energy": "Pd 34%, F 33%, Cu 33%"}, {"frequency_cm-1": 182, "symmetry": "A1g", "relative_intensity": null, "raman_active": true, "kinetic_energy": "Pd 90%"}, {"frequency_cm-1": 187, "symmetry": "B1u", "relative_intensity": null, "raman_active": false, "kinetic_energy": "Cu 61%, F 29%"}, {"frequency_cm-1": 196, "symmetry": "Eu (⊥ c)", "relative_intensity": 15, "raman_active": false, "kinetic_energy": "F 63%, Cu 33%"}, {"frequency_cm-1": 199, "symmetry": "Eg", "relative_intensity": null, "raman_active": true, "kinetic_energy": "Pd 77%, F 23%"}, {"frequency_cm-1": 202, "symmetry": "A2g", "relative_intensity": null, "raman_active": false, "kinetic_energy": "F 100%"}, {"frequency_cm-1": 203, "symmetry": "B1g", "relative_intensity": null, "raman_active": true, "kinetic_energy": "F 100%"}, {"frequency_cm-1": 220, "symmetry": "A2u (∥ c)", "relative_intensity": 0, "raman_active": false, "kinetic_energy": "Cu 65%, Pd 30%"}, {"frequency_cm-1": 230, "symmetry": "Eu (⊥ c)", "relative_intensity": 0, "raman_active": false, "kinetic_energy": "Cu 44%, F 29%, Pd 28%"}, {"frequency_cm-1": 280, "symmetry": "Eg", "relative_intensity": null, "raman_active": true, "kinetic_energy": "F 95%"}, {"frequency_cm-1": 298, "symmetry": "Eu (⊥ c)", "relative_intensity": 2, "raman_active": false, "kinetic_energy": "F 86%", "motion": "stretches Cu–F"}, {"frequency_cm-1": 300, "symmetry": "A2u (∥ c)", "relative_intensity": 59, "raman_active": false, "kinetic_energy": "F 78%"}, {"frequency_cm-1": 320, "symmetry": "A1g", "relative_intensity": null, "raman_active": true, "kinetic_energy": "F 92%", "motion": "stretches Cu–F"}, {"frequency_cm-1": 330, "symmetry": "B1u", "relative_intensity": null, "raman_active": false, "kinetic_energy": "F 85%"}, {"frequency_cm-1": 331, "symmetry": "A2u (∥ c)", "relative_intensity": 19, "raman_active": false, "kinetic_energy": "F 90%", "motion": "stretches Cu–F"}, {"frequency_cm-1": 338, "symmetry": "B2g", "relative_intensity": null, "raman_active": true, "kinetic_energy": "F 94%", "motion": "stretches Cu–F"}, {"frequency_cm-1": 355, "symmetry": "B1u", "relative_intensity": null, "raman_active": false, "kinetic_energy": "F 76%, Cu 21%"}, {"frequency_cm-1": 391, "symmetry": "A1g", "relative_intensity": null, "raman_active": true, "kinetic_energy": "F 100%"}, {"frequency_cm-1": 396, "symmetry": "Eg", "relative_intensity": null, "raman_active": true, "kinetic_energy": "F 85%, Pd 15%"}, {"frequency_cm-1": 401, "symmetry": "Eu (⊥ c)", "relative_intensity": 78, "raman_active": false, "kinetic_energy": "F 84%"}, {"frequency_cm-1": 423, "symmetry": "Eu (⊥ c)", "relative_intensity": 100, "raman_active": false, "kinetic_energy": "F 78%, Cu 21%", "motion": "stretches Cu–F"}, {"frequency_cm-1": 424, "symmetry": "B2g", "relative_intensity": null, "raman_active": true, "kinetic_energy": "F 91%", "motion": "stretches Cu–F"}, {"frequency_cm-1": 430, "symmetry": "B1u", "relative_intensity": null, "raman_active": false, "kinetic_energy": "F 95%"}, {"frequency_cm-1": 447, "symmetry": "A1g", "relative_intensity": null, "raman_active": true, "kinetic_energy": "F 98%", "motion": "stretches Cu–F"}, {"frequency_cm-1": 461, "symmetry": "A2u (∥ c)", "relative_intensity": 4, "raman_active": false, "kinetic_energy": "F 98%"}, {"frequency_cm-1": 468, "symmetry": "B2g", "relative_intensity": null, "raman_active": true, "kinetic_energy": "F 98%"}]}}, "ground_state": {"method": "r²SCAN", "program": "dft", "energy_above_hull_meV_per_atom": 24, "magnetic_order": "antiferromagnetic"}, "notes_on_the_results": {"notes": ["No line or strength counts as a value, since the structure is unstable.", "The Born charges, as means over directions and each element's atoms, are 2.38 for Cu, 2.34 for Pd and −1.18 for F. A line's dipole needn't follow from the mean Born charges, since their principal values run from −1.94 to −0.44 for F.", "An imaginary frequency means that in r²SCAN the crystal would distort along that vibration. Moving the atoms along the vibration at 64i cm⁻¹ would lower the space group to P2_1/c or C2/m, or further, depending on how its components are combined.", "The remaining notes are on the crystal's structure and ground state.", "Without a U, the gap in r²SCAN of a compound with moments on an open d shell can be several times too narrow."]}, "run_times": {"this_property": ["r²SCAN finite-difference Γ-point phonons with their ground state (18 atoms, 192 k-points, spin-polarised): 11 min on 16 vCPUs (Intel Xeon).", "r²SCAN single point with Berry-phase polarisation, 13 runs (18 atoms, 256 k-points, spin-polarised): 21 to 84 s each on 16 vCPUs, summing to 8.4 min.", "HSE06 single point (18 atoms, 75 k-points, spin-polarised): 54 s on 16 vCPUs (AMD EPYC).", "HSE06 DFPT permittivity and Born charges with their ground state (18 atoms, 75 k-points, further k-points of its own for the field's response, spin-polarised): 8.1 min on 32 vCPUs (AMD EPYC).", "Together these used 9.8 vCPU-hours."]}}